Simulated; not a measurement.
{"formula": "Na2NiRh2S6", "space_group": "C2/m", "property": "effective masses", "method": {"name": "r²SCAN without spin–orbit coupling or phonons, as the bare bands' conductivity masses, averaged over each edge's carriers at 300 K", "program": "The DFT code and BoltzTraP2 26.3.1", "known_error": "We have no test on the edges of a gap that may lie between d levels, whose masses depend strongly on the functional."}, "notes": ["A carrier's mass is the harmonic mean over directions.", "The distance to the next band is the least at one k-point, among the states within 0.1 eV of the edge.", "Coordinates of k are in the reciprocal axes of the conventional cell."], "caution": "Some of these results are doubtful; see the notes after them.", "structure": {"cell": {"a": 6.077, "b": 10.516, "c": 6.757, "beta": 107.69}, "sites": [["Na", "4g", 0, 0.1676, 0], ["Ni", "2c", 0, 0, 0.5], ["Rh", "4h", 0, 0.3324, 0.5], ["S", "4i", 0.259, 0, 0.3144], ["S", "8j", 0.2242, 0.1617, 0.6847]], "relaxed_in": "r²SCAN", "starting_structure": "a calculated one from the Alexandria database"}, "values": {"electron_mass_mₑ": 1.2, "electron_masses_by_direction_mₑ": {"along [101]": 0.85, "along b": 1.5, "at 8° from [10−1]": 1.7}, "electron_density_of_states_mass_mₑ": 2.9, "effective_density_of_conduction_states_at_300_K_per_cm3": 1.3e+20, "conduction_bottom_at": "near k = (0.23, 0.8, 0.24)", "distance_to_the_next_conduction_band_eV": 0.27, "hole_mass_mₑ": 2.2, "hole_masses_by_direction_mₑ": {"along b": 1.8, "at 2° from a": 1.9, "at 2° from the normal to the ab plane": 3.8}, "hole_density_of_states_mass_mₑ": 5.3, "effective_density_of_valence_states_at_300_K_per_cm3": 3e+20, "valence_top_at": "zone-boundary point k = (0, 1, 0)", "distance_to_the_next_valence_band_eV": 0.07}, "ground_state": {"method": "r²SCAN", "program": "dft", "energy_above_hull_meV_per_atom": 28, "magnetic_order": "none"}, "notes_on_the_results": {"notes": ["The gap of these bands, 0.72 eV, is well under HSE06's with spin–orbit coupling, 1.38, but HSE06 can overstate the gaps of such compounds, so either may be the nearer.", "The remaining notes are on the crystal's structure and ground state.", "At its size, the gap in r²SCAN is typically 20 to 40% too narrow, by our tests, and can be under half the real one."]}, "run_times": {"this_property": ["r²SCAN single point with band energies, 5 runs (11 atoms, 5×5×5 k-mesh): from 9 s (bands at 88 k-points) to 25 s (bands at 277 k-points) on 16 vCPUs (Intel Xeon), summing to 81 s.", "r²SCAN single point with band energies (11 atoms, 5×5×5 k-mesh, bands at 1 k-point): 24 s on 4 vCPUs (Intel Xeon).", "BoltzTraP2, band interpolation and Boltzmann transport (11 atoms, 6 bands, 585 irreducible k-points): 8 s on 4 vCPUs (AMD EPYC).", "Together these used 24 vCPU-minutes."]}}